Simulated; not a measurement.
{"formula": "Ba2Au3Ga4Sn", "space_group": "P-4m2", "property": "electric field gradients and quadrupole couplings", "method": {"name": "r²SCAN", "program": "dft", "known_error": "These runs use's own PAW data, which differ from the ground state's."}, "notes": ["The gradients are for atoms at rest. Vzz is the tensor's principal value of largest size. A coupling is the size of eQVzz/h, for the isotope's tabulated quadrupole moment Q (Stone, IAEA, INDC(NDS)-0833, 2021). A site's number counts its element's sites in the structure's order.", "Spin–orbit coupling is left out, which can move the gradients at and beside Au and Sn. In our tests it moved some heavy elements' by next to nothing, and Bi's in Bi₂Se₃ by over half."], "caution": "Some of these results are doubtful; see the notes after them.", "values": {"sites": {"Ba": {"Vzz_1e21_V_per_m2": 3.87, "asymmetry": 0.91, "isotope": "137Ba", "quadrupole_coupling_size_MHz": 22.1, "highest_NQR_line_MHz": 12.4}, "Au1": {"Vzz_1e21_V_per_m2": -6.65, "asymmetry": 0.0, "Vzz_axis": "along c", "isotope": "197Au", "quadrupole_coupling_size_MHz": 88.0, "highest_NQR_line_MHz": 44.0}, "Au2": {"Vzz_1e21_V_per_m2": -2.51, "asymmetry": 0.34, "Vzz_axis": "along c (towards a neighbouring Ga)", "isotope": "197Au", "quadrupole_coupling_size_MHz": 33.2, "highest_NQR_line_MHz": 16.9}, "Ga1": {"Vzz_1e21_V_per_m2": -3.21, "asymmetry": 0.0, "isotope": "69Ga", "quadrupole_coupling_size_MHz": 13.3, "highest_NQR_line_MHz": 6.65}, "Ga2": {"Vzz_1e21_V_per_m2": -1.61, "asymmetry": 0.0, "isotope": "69Ga", "quadrupole_coupling_size_MHz": 6.67, "highest_NQR_line_MHz": 3.34}, "Ga3": {"Vzz_1e21_V_per_m2": -1.42, "asymmetry": 0.03, "isotope": "69Ga", "quadrupole_coupling_size_MHz": 5.85, "highest_NQR_line_MHz": 2.93}, "Sn": {"Vzz_1e21_V_per_m2": -17.4, "asymmetry": 0.0}}}, "structure": {"cell": {"a": 4.608, "c": 11.046}, "sites": [["Ba", "2g", 0, 0.5, 0.2572], ["Au", "1a", 0, 0, 0], ["Au", "2g", 0, 0.5, 0.6188], ["Ga", "1c", 0.5, 0.5, 0.5], ["Ga", "1d", 0, 0, 0.5], ["Ga", "2g", 0, 0.5, 0.8566], ["Sn", "1b", 0.5, 0.5, 0]], "relaxed_in": "r²SCAN", "starting_structure": "a calculated one from the Alexandria database"}, "ground_state": {"method": "r²SCAN", "program": "dft", "energy_above_hull_meV_per_atom": 15, "magnetic_order": "none"}, "notes_on_the_results": {"notes": ["By Löwdin's projections in the DFT code, Au1's d orbitals hold 9.64 electrons, and dxy + dx²−y² − (dxz + dyz)/2 − dz² is +0.01, with z along the axis of Vzz; Au2's d orbitals hold 9.55 electrons, and dxy + dx²−y² − (dxz + dyz)/2 − dz² is −0.02, with z along the axis of Vzz. These counts move charge from anions to cations, so they compare only between sites with like neighbours, and to about 0.03 electron. A positive imbalance makes Vzz more positive, but uneven p orbitals, which aren't counted, often outweigh it.", "The gradient at Au1 and Au2 is less sure than the known error says. Those of linear gold(I) were 11 to 38% too small, and those of square-planar gold(III) up to 1.9 mm/s off, most of all where the measured one is near zero.", "At Ba, Ga1, Ga2, Ga3 and Sn, a coarser mesh of k-points may change the gradient by up to a quarter, or by 0.04 × 10²¹ V/m² where it is small.", "Where the asymmetry is near 1, Vzz's sign and axis say little."]}, "run_times": {"this_property": ["r²SCAN single point with electric field gradients (10 atoms, 1,620 k-points): 77 s on 4 vCPUs (Intel Xeon).", "r²SCAN single point with electric field gradients on a coarser k-mesh as a check (10 atoms, 784 k-points): 51 s on 4 vCPUs (Intel Xeon).", "r²SCAN single point (10 atoms, 384 k-points): 49 s on 4 vCPUs (AMD EPYC).", "Together these used 12 vCPU-minutes."]}}